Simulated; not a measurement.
{"what": "Decomposition of CH3CH(CH3)NHCCH in the gas", "formula": "C5H9N", "about": "The first step by which one uncharged molecule falls into two, in the gas, which competes with atomic layer deposition. Routes of several steps, chains of radicals, reactions between molecules and those on surfaces weren't searched, and any of them can be far faster. The molecule is a precursor, a co-reactant or a possible by-product of a cycle that deposits a conductor, and may never have been made. Formulas show which atoms are joined, and no multiple bonds.", "method": {"program": "The DFT code, in Gaussian basis sets, with all electrons and scalar relativity (X2C), but for the values that are marked as in plane waves.", "search": "The learned potential OrbMol-v2 searched each species' shapes, conformers and spins. It also ranked the breaking of every bond outside a ring, and the usual eliminations, in which an atom or group moves through a ring of up to six to another that then leaves. It sought the saddles of up to six with low products. DFT followed the loss of each ligand from a metal, and what the potential found likeliest of the rest. Retro-ene steps, those that break two bonds of a ring, and most within one alkyl group weren't searched.", "structures": "The lowest few forms of each low spin, and the saddles, were relaxed in PBE0-D3(BJ), which also gave the harmonic vibrations. That used x2c-TZVPPall on C and H, and the energies' basis on other atoms.", "energies": "Single points on those structures, each with a search for lower electronic states, in x2c-TZVPPall (quadruple zeta from K on) with added diffuse functions, and with no counterpoise correction. Open shells are unrestricted, and so is a singlet where that lowers it. Each species has the spin that is lowest in ωB97M-V, which is the main method, and a saddle has the molecule's. ωB97M(2) is a double hybrid, which can fail badly for a partly filled d shell.", "CCSD(T)": "On restricted Hartree–Fock orbitals, in x2c-TZVPPall, plus MP2's change on going to x2c-QZVPPall with added diffuse functions. Hf to Hg instead have cc-pwCVTZ-PP and cc-pwCVQZ-PP, with core potentials. The valence is correlated, with any shells just under it. It isn't extrapolated to a complete basis.", "plane_waves": "Four functionals that are used on metals' surfaces are shown for comparison, and enter no rate. They are PAW single points on the same structures and spins, with 10 Å or more between periodic images, and cutoffs centred on 510 or 570 eV. RPBE has no dispersion, and optB88-vdW is close kin to rev-vdW-DF2, so their agreement shows little.", "thermal_terms": "An ideal gas of rigid rotors with unscaled harmonic vibrations, in one conformer. The entropy of modes under about 100 cm⁻¹ is damped by Grimme's formula. All the methods share these terms, and the spin–orbit shift.", "charges_and_bond_orders": "Intrinsic charges come from the DFT code's own form of intrinsic atomic orbitals, and bond orders are Wiberg–Mayer indices in similar orbitals.", "rates": "A channel with a saddle has transition-state theory's rate, with no tunnelling. One without is a rough ceiling, as no path was calculated: the equilibrium constant, times the rate at which its products would rejoin at every collision of hard spheres 5 Å across. That ceiling and kT/h cap every channel. A barrier to rejoining, a change of spin or the need to line up can make the real rate lower by powers of ten. Each is then slowed to 100 Pa of N2 by Lindemann and Hinshelwood's formula, with strong collisions and harmonic states. They're forward rates alone, and an error of 10 kJ/mol changes one 8-fold at 300 °C. The shared entropies' error can be tenfold too, and isn't in the spread."}, "check_against_measurements": "On 36 measured main-group bond enthalpies (nearly all to H, halogens or alkyls, and none of them to Ga or In), ωB97M-V is off by a mean of 10 kJ/mol (3.1%), and passes the marks that were set beforehand. A check on 9 measured activation energies (of β-hydride elimination from alkyls of B, Al and Ga, and of the decay of SiH4, Si2H6 and GeH4) missed its marks, as only 5 gave a saddle in PBE0. With ωB97M-V added for such saddles, 9 of the same cases give one, and ωB97M-V is off by a mean of 10 kJ/mol (6.3%), and most on Si2H6, whose saddle lies under its products. Its changes between like molecules are 83% off, and too few are clear for a verdict. Those had too few cases like this molecule's fastest channel to check it. Against 5 measured rates of silanes' and aluminium alkyls' eliminations at high pressure, the rates were off by a mean factor of 18.1 in ωB97M-V, 19.8 in PBE0-D3(BJ) and 86.0 in r²SCAN-D4. As free-energy barriers, in ωB97M-V, 8 differences between them of over 0.2 eV (0.68 on average) were 29% off, and 100% had the right sign. So ωB97M-V missed our pass mark (tenfold, with differences under 50% off and 85% right in sign). No transition metal's rate was checked, nor the slowing at low pressure.", "searched": {"starts_of_the_molecule": 32, "channels_ranked_by_the_learned_potential": 11, "saddles_sought": 2, "saddles_that_it_found": 2}, "doubts": ["A molecule with a ring or a multiple bond often falls apart fastest by a shift of hydrogen, a retro-ene step or its ring's opening, which the total lacks."], "channels": [{"reaction": "CH3CH(CH3)NHCCH → CH3CHCH3 + CHCNH", "how": "a covalent bond breaks", "products_less_the_molecule": {"enthalpy_at_298_K_kJ_per_mol": {"ωB97M-V": 284.3, "PBE0-D3(BJ)": 265.4, "r²SCAN-D4": 234.5, "ωB97M(2)": 297.6, "CCSD(T)": 290.0}, "agreement": "They agree on its sign, and span 63 kJ/mol, or 22% of ωB97M-V's.", "the_same_in_plane_waves": {"rev-vdW-DF2": 260.5, "r²SCAN+rVV10": 237.4, "optB88-vdW": 253.0, "RPBE": 213.2}, "PBE0-D3(BJ)_entropy_at_298_K_and_1_bar_J_per_mol_K": 191}, "ceiling_on_the_forward_rate_at_300_°C": {"log10_per_s_in_100_Pa_of_N2": {"ωB97M-V": -6.0, "PBE0-D3(BJ)": -4.2, "r²SCAN-D4": -1.6, "ωB97M(2)": -7.2, "CCSD(T)": -6.5}, "in_ωB97M-V": {"at_high_pressure": {"log10_per_s": -5.9, "Arrhenius_energy_kJ_per_mol": 283, "log10_of_the_prefactor_per_s": 19.9}, "log10_of_the_share_of_10_Pa_of_this_reactant_that_this_step_alone_would_split_at_equilibrium": -5.9}}}, {"reaction": "CH3CH(CH3)NHCCH → CH3CHNHCCH + CH3", "how": "a covalent bond breaks", "products_less_the_molecule": {"enthalpy_at_298_K_kJ_per_mol": {"ωB97M-V": 350.9, "PBE0-D3(BJ)": 335.4, "r²SCAN-D4": 311.5, "ωB97M(2)": 358.1, "CCSD(T)": 351.9}, "agreement": "They agree on its sign, and span 47 kJ/mol, or 13% of ωB97M-V's.", "the_same_in_plane_waves": {"rev-vdW-DF2": 333.3, "r²SCAN+rVV10": 313.8, "optB88-vdW": 326.3, "RPBE": 297.3}, "PBE0-D3(BJ)_entropy_at_298_K_and_1_bar_J_per_mol_K": 181}, "ceiling_on_the_forward_rate_at_300_°C": {"log10_per_s_in_100_Pa_of_N2": {"ωB97M-V": -12.4, "PBE0-D3(BJ)": -11.0, "r²SCAN-D4": -8.8, "ωB97M(2)": -13.0, "CCSD(T)": -12.5}, "in_ωB97M-V": {"at_high_pressure": {"log10_per_s": -12.4, "Arrhenius_energy_kJ_per_mol": 352, "log10_of_the_prefactor_per_s": 19.7}, "log10_of_the_share_of_10_Pa_of_this_reactant_that_this_step_alone_would_split_at_equilibrium": -9.2}}}, {"reaction": "CH3CH(CH3)NHCCH → CH3CHCH2 + CHCNH2", "how": "H moves from C to N through a ring of 4 atoms, and the bond between that N and C breaks", "products_less_the_molecule": {"enthalpy_at_298_K_kJ_per_mol": {"ωB97M-V": 79.2, "PBE0-D3(BJ)": 89.1, "r²SCAN-D4": 82.5, "ωB97M(2)": 82.8, "CCSD(T)": 78.0}, "agreement": "They agree on its sign, and span 11 kJ/mol, or 14% of ωB97M-V's.", "the_same_in_plane_waves": {"rev-vdW-DF2": 78.3, "r²SCAN+rVV10": 85.8, "optB88-vdW": 75.6, "RPBE": 45.5}, "PBE0-D3(BJ)_entropy_at_298_K_and_1_bar_J_per_mol_K": 168}, "saddle": {"notes": "It's the lowest of 32 tries with the learned potential, refined in PBE0-D3(BJ). Only the potential's own saddle, which lies close by, was followed downhill to both sides.", "over_the_molecule": {"enthalpy_at_298_K_kJ_per_mol": {"ωB97M-V": 289.5, "PBE0-D3(BJ)": 270.9, "r²SCAN-D4": 246.6, "ωB97M(2)": 293.7, "CCSD(T)": 290.1}, "agreement": "They agree on its sign, and span 47 kJ/mol, or 16% of ωB97M-V's.", "the_same_in_plane_waves": {"rev-vdW-DF2": 232.7, "r²SCAN+rVV10": 248.0, "optB88-vdW": 233.0, "RPBE": 225.9}, "PBE0-D3(BJ)_entropy_at_298_K_and_1_bar_J_per_mol_K": 21}, "in_PBE0-D3(BJ)": {"imaginary_wavenumber_cm⁻¹": 1647, "breaking": [{"bond": "C–H", "length_Å": 1.282, "PBE0_order": 0.5}, {"bond": "C–N", "length_Å": 2.282, "PBE0_order": 0.33}], "forming": [{"bond": "N–H", "length_Å": 1.48, "PBE0_order": 0.29}], "atoms_Å": "C 0.000 0.000 0.000; H -0.929 -0.021 0.512; C 1.070 -0.068 -0.567; N 2.174 -0.015 -1.289; H 2.974 -0.407 -0.800; C 2.419 1.845 -2.589; H 3.401 2.043 -2.174; C 2.304 0.973 -3.687; H 2.163 0.093 -2.765; H 3.205 0.723 -4.238; H 1.389 1.017 -4.268; C 1.299 2.641 -2.062; H 1.304 2.689 -0.973; H 1.404 3.666 -2.442; H 0.337 2.253 -2.394"}}, "forward_rate_at_300_°C": {"log10_per_s_in_100_Pa_of_N2": {"ωB97M-V": -12.3, "PBE0-D3(BJ)": -10.6, "r²SCAN-D4": -8.4, "ωB97M(2)": -12.7, "CCSD(T)": -12.4}, "in_ωB97M-V": {"at_high_pressure": {"log10_per_s": -12.3, "Arrhenius_energy_kJ_per_mol": 293, "log10_of_the_prefactor_per_s": 14.4}, "log10_of_the_share_of_10_Pa_of_this_reactant_that_this_step_alone_would_split_at_equilibrium": 0.0}}}], "these_channels_together": {"conditions": "10 Pa of the vapour in 100 Pa of N2. In ωB97M-V at 300 °C the fastest is CH3CH(CH3)NHCCH → CH3CHCH3 + CHCNH, which has only a ceiling. It's for single molecules, with no oligomer counted.", "fastest_of_them_at_300_°C": "the same in every method", "log10_of_the_ceiling_on_the_forward_rate_per_s": {"100 °C": {"ωB97M-V": -19.8, "PBE0-D3(BJ)": -17.2, "r²SCAN-D4": -12.8, "ωB97M(2)": -21.7, "CCSD(T)": -20.6}, "200 °C": {"ωB97M-V": -11.4, "PBE0-D3(BJ)": -9.3, "r²SCAN-D4": -5.9, "ωB97M(2)": -12.9, "CCSD(T)": -12.0}, "300 °C": {"ωB97M-V": -6.0, "PBE0-D3(BJ)": -4.2, "r²SCAN-D4": -1.6, "ωB97M(2)": -7.2, "CCSD(T)": -6.5}, "400 °C": {"ωB97M-V": -2.1, "PBE0-D3(BJ)": -0.7, "r²SCAN-D4": 1.2, "ωB97M(2)": -3.2, "CCSD(T)": -2.6}}, "spread_across_methods_in_powers_of_ten": {"100 °C": 8.8, "200 °C": 6.9, "300 °C": 5.6, "400 °C": 4.4}, "°C_at_which_the_ceiling_on_the_forward_rate_reaches_0.01_per_s": {"ωB97M-V": 405, "PBE0-D3(BJ)": 360, "r²SCAN-D4": 290, "ωB97M(2)": 435, "CCSD(T)": 420}, "°C_at_which_CH3CH(CH3)NHCCH → CH3CHCH3 + CHCNH_alone_would_split_1%_of_10_Pa_of_its_reactant_at_equilibrium": {"ωB97M-V": 545, "PBE0-D3(BJ)": 495, "r²SCAN-D4": 405, "ωB97M(2)": 585, "CCSD(T)": 565}}, "species": [{"species": "CH3CH(CH3)NHCCH", "spin_in_ωB97M-V": "singlet", "in_PBE0-D3(BJ)": {"bond_lengths_Å": {"C–H": [1.06, 1.09, 1.1], "C–C": [1.2, 1.51], "C–N": [1.34, 1.47], "N–H": [1.01]}, "dipole_moment_D": 1.89, "highest_filled_level_eV": -6.22, "orbital_gap_eV": 5.98, "zero_point_energy_kJ_per_mol": 340.6, "entropy_at_298_K_J_per_mol_K": 350, "atoms_Å": "C 0.000 0.000 0.000; H 0.490 0.374 0.865; C -0.572 -0.432 -0.967; N -1.237 -0.873 -2.040; H -1.197 -1.873 -2.165; C -1.135 -0.117 -3.295; H -0.078 -0.034 -3.585; C -1.879 -0.883 -4.368; H -2.936 -0.976 -4.107; H -1.467 -1.886 -4.503; H -1.805 -0.363 -5.324; C -1.693 1.277 -3.100; H -1.178 1.792 -2.288; H -1.566 1.864 -4.012; H -2.756 1.230 -2.858"}}, {"species": "CH3CHCH3", "spin_in_ωB97M-V": "doublet", "in_PBE0-D3(BJ)": {"bond_lengths_Å": {"C–H": [1.08, 1.09, 1.1], "C–C": [1.48]}, "atoms_Å": "C 0.000 0.000 0.000; H 0.983 -0.207 -0.439; H -0.276 -0.847 0.629; H 0.144 0.864 0.668; C -1.012 0.274 -1.046; H -2.031 -0.060 -0.892; C -0.725 1.225 -2.144; H -0.681 2.265 -1.784; H -1.482 1.189 -2.928; H 0.250 1.025 -2.601"}}, {"species": "CHCNH", "spin_in_ωB97M-V": "doublet", "in_PBE0-D3(BJ)": {"bond_lengths_Å": {"C–H": [1.06], "C–C": [1.24], "C–N": [1.26], "N–H": [1.02]}, "atoms_Å": "C 0.000 0.000 0.000; H 1.004 -0.227 0.263; C -1.169 0.288 -0.291; N -2.362 0.474 -0.657; H -2.772 1.324 -0.275"}}, {"species": "CH3", "spin_in_ωB97M-V": "doublet", "in_PBE0-D3(BJ)": {"bond_lengths_Å": {"C–H": [1.08]}, "atoms_Å": "C 0.000 0.000 0.000; H 0.208 0.568 0.894; H -0.318 -1.029 0.076; H 0.110 0.460 -0.970"}}, {"species": "CH3CHNHCCH", "spin_in_ωB97M-V": "doublet", "in_PBE0-D3(BJ)": {"bond_lengths_Å": {"C–H": [1.06, 1.08, 1.09, 1.1], "C–C": [1.21, 1.48], "C–N": [1.33, 1.39], "N–H": [1.01]}, "atoms_Å": "C 0.000 0.000 0.000; H -0.329 -0.012 -1.009; C 0.380 0.012 1.143; N 0.806 0.030 2.403; H 1.192 -0.826 2.763; C 0.585 1.065 3.306; H 1.145 0.975 4.225; C 0.103 2.367 2.807; H -0.816 2.258 2.224; H -0.101 3.034 3.644; H 0.831 2.866 2.149"}}, {"species": "CH3CHCH2", "spin_in_ωB97M-V": "singlet", "in_PBE0-D3(BJ)": {"bond_lengths_Å": {"C–H": [1.08, 1.09], "C–C": [1.32, 1.49]}, "atoms_Å": "C 0.000 0.000 0.000; H 0.525 0.502 0.806; H -0.525 0.626 -0.711; C 0.003 -1.321 -0.107; H -0.538 -1.779 -0.932; C 0.697 -2.253 0.824; H 1.432 -2.864 0.292; H 1.212 -1.713 1.619; H -0.012 -2.948 1.284"}}, {"species": "CHCNH2", "spin_in_ωB97M-V": "singlet", "in_PBE0-D3(BJ)": {"bond_lengths_Å": {"C–H": [1.06], "C–C": [1.2], "C–N": [1.34], "N–H": [1.01]}, "atoms_Å": "C 0.000 0.000 0.000; H 1.021 0.085 0.277; C -1.156 -0.097 -0.313; N -2.458 -0.243 -0.612; H -3.009 0.598 -0.538; H -2.645 -0.744 -1.467"}}], "relaxed_again_in_plane_waves": {"method": "From the same search, relaxed in rev-vdW-DF2 with the spin held, and with vibrations by finite differences. Its entropy is harmonic, at 1 bar, with softer modes raised to 50 cm⁻¹.", "species": [{"species": "CH3CH(CH3)NHCCH", "in_rev-vdW-DF2": {"spin": "singlet", "entropy_at_298_K_J_per_mol_K": 352, "wavenumbers_cm⁻¹_(imaginary_as_negative)": "75 146 224 256 317 343 349 412 444 504 605 644 815 908 919 941 1087 1131 1138 1163 1310 1313 1352 1369 1408 1438 1439 1449 1462 2158 2867 2942 2949 3005 3019 3028 3030 3398 3432"}}]}, "run_times": ["search over shapes, conformers and spins, with the learned potential OrbMol-v2, 7 runs (4 to 15 atoms): 11 to 29 s each on 4 vCPUs (AMD EPYC, Intel Xeon).", "rev-vdW-DF2 relaxations and vibrations in plane waves, in the DFT code (15 atoms): 1,225 s on 8 vCPUs (AMD EPYC).", "single points in four functionals in plane waves, in the DFT code, 9 runs (4 to 15 atoms): 67 to 210 s each on 8 vCPUs (AMD EPYC).", "PBE0-D3(BJ) relaxations and vibrations, in the DFT code, 7 runs (4 to 15 atoms): 8 to 85 s each on 4 vCPUs (AMD EPYC).", "single points in four functionals, with PBE0's charges and bond orders, in the DFT code, 8 runs (4 to 15 atoms): 8 to 112 s each on 4 vCPUs (AMD EPYC).", "survey of the ways to fall apart, with the learned potential OrbMol-v2 (15 atoms): 43 s on 4 vCPUs (AMD EPYC).", "CCSD(T) in a triple-zeta basis, and MP2 in a quadruple-zeta one, in the DFT code, 2 runs (15 atoms): 46 to 65 s each on 16 vCPUs (AMD EPYC).", "CCSD(T) in a triple-zeta basis, and MP2 in a quadruple-zeta one, in the DFT code, 3 runs (9 to 11 atoms): 7 to 138 s each on 8 vCPUs (AMD EPYC).", "CCSD(T) in a triple-zeta basis, and MP2 in a quadruple-zeta one, in the DFT code, 3 runs (4 to 6 atoms): 4 to 24 s each on 4 vCPUs (AMD EPYC).", "search for a saddle point, with the learned potential OrbMol-v2, 2 runs (15 atoms): 190 to 245 s each on 4 vCPUs (AMD EPYC).", "PBE0-D3(BJ) saddle search and vibrations, in the DFT code (15 atoms): 92 s on 4 vCPUs (AMD EPYC)."]}